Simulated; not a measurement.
{"formula": "Ba2YbIrO6", "space_group": "Fm-3m", "property": "band gap", "method": {"name": "HSE06, without phonons or spin–orbit coupling", "program": "dft", "known_error": "In our one test on a magnet of a 4d or 5d metal HSE06's gap was about 2 eV wider than the measured one, and in 44 magnetic insulators of 3d metals it missed by 0.7 eV on average."}, "notes": ["The least direct gap is taken within one spin.", "HSE06's band edges were sought on its k-mesh, at points where the ground state's bands lie at or near their edges, and where its own levels pointed to a narrower gap. So a place that symmetry doesn't fix is usually taken from those bands, and is only rough.", "HSE06 with spin–orbit coupling isn't set up here for magnets.", "Spin–orbit coupling, which is left out, splits a partly filled f shell, and may change this gap markedly.", "Coordinates of k are in the reciprocal axes of the conventional cell.", "The remaining notes are on the crystal's structure and ground state.", "r²SCAN binds trivalent Yb too weakly, by about 0.6 eV for each Yb atom beyond its usual error, and divalent YbCl₂ by 0.4, in our tests against measurement. It also puts Yb's filled 4f levels too high, which narrows the gap of a compound of divalent Yb or closes it.", "The magnetic orders were compared without spin–orbit coupling, which is strong on Ir, and can change which is lowest.", "r²SCAN can give a metal moments that are too large, or that the real one lacks, and can choose the wrong order."], "caution": "Some of these results are doubtful; see the notes after them.", "structure": {"cell": {"a": 8.307}, "sites": [["Ba", "8c", 0.25, 0.25, 0.25], ["Yb", "4a", 0, 0, 0], ["Ir", "4b", 0.5, 0.5, 0.5], ["O", "24e", 0.2636, 0, 0]], "relaxed_in": "r²SCAN", "starting_structure": "a calculated one from the Alexandria database"}, "values": {"band_gap_eV": 0.81, "gap_type": "indirect", "valence_top_at": "near k = (0.6, 0.6, 0.2)", "conduction_bottom_at": "Γ", "least_direct_gap_eV": 1.21, "least_direct_gap_at": "near k = (0.4, 0.4, 0)", "band_gap_with_spin_orbit_eV": null}, "ground_state": {"method": "r²SCAN", "program": "dft", "energy_above_hull_meV_per_atom": 0, "band_gap_eV": 0.0, "band_gap_with_spin_orbit_eV": 0.0, "magnetic_order": "ferromagnetic"}, "notes_on_the_results": {"notes": ["Both edges belong to the minority spin.", "HSE06 can hold up moments and open a false gap in a compound of a 4d or 5d metal that is really a metal, as many ruthenates and molybdates are.", "The structure was relaxed as a metal's, since r²SCAN leaves it no gap.", "The remaining notes are on the crystal's structure and ground state.", "With an open 4f shell on Yb, the crystal may really have a gap: in our tests r²SCAN left none in NaYbS₂, to which HSE06 gave 2.2 eV."]}, "run_times": {"this_property": ["HSE06 single point with band energies, 2 runs (10 atoms, 5×5×5 k-mesh, bands at 9 k-points, spin-polarised): 9.8 to 17 min each on 16 vCPUs (Intel Xeon).", "PBEsol+U single point, 4 runs (10 atoms, 16 k-points, spin-polarised): 14 to 20 s each on 4 vCPUs (Intel Xeon), summing to 69 s.", "PBEsol+U search for the lowest filling of the orbitals (10 atoms, 16 k-points, spin-polarised, light settings): 52 s on 4 vCPUs (Intel Xeon).", "Together these used 7.2 vCPU-hours."]}}